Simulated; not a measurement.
{"formula": "SrVO2(SeO3)F", "space_group": "Pbca", "property": "effective masses", "method": {"name": "r²SCAN without spin–orbit coupling or phonons, as the bare bands' conductivity masses, averaged over each edge's carriers at 300 K", "program": "The DFT code and BoltzTraP2 26.3.1"}, "notes": ["A carrier's mass is the harmonic mean over directions.", "The distance to the next band is the least at one k-point, among the states within 0.1 eV of the edge.", "A density-of-states mass gives the effective density of states at 300 K, and can lie under the conductivity mass where a band isn't parabolic.", "Values are capped at 50 mₑ. A heavier mass is only rough, and the interpolation's noise can make it far too light.", "Coordinates of k are in the reciprocal axes of the conventional cell.", "The remaining notes are on the crystal's structure and ground state.", "In our tests on thirteen oxides of pentavalent V, the gap in r²SCAN was from 13% narrower than the measured one to 30% wider, and more often wider."], "caution": "Some of these results are doubtful; see the notes after them.", "values": {"electron_mass_mₑ": "over 50", "electron_masses_by_direction_mₑ": {"along b": "over 50", "along a": "over 50", "along c": "over 50"}, "electron_density_of_states_mass_mₑ": 33, "effective_density_of_conduction_states_at_300_K_per_cm3": 4.7e+21, "conduction_bottom_at": "zone-boundary point k = (0, 0, 0.5)", "distance_to_the_next_conduction_band_eV": 0.0, "hole_mass_mₑ": 3.6, "hole_masses_by_direction_mₑ": {"along b": 2.5, "along c": 4.1, "along a": 5.7}, "hole_density_of_states_mass_mₑ": 3.2, "effective_density_of_valence_states_at_300_K_per_cm3": 1.4e+20, "valence_top_at": "Γ", "distance_to_the_next_valence_band_eV": 0.02}, "structure": {"cell": {"a": 8.033, "b": 12.888, "c": 9.806}, "sites": [["Sr", "8c", 0.136, 0.1792, 0.2341], ["V", "8c", 0.0862, 0.5962, 0.9511], ["Se", "8c", 0.1707, 0.5915, 0.5542], ["O", "8c", 0.0484, 0.0158, 0.373], ["O", "8c", 0.1284, 0.6122, 0.391], ["O", "8c", 0.1363, 0.1545, 0.5692], ["O", "8c", 0.1859, 0.6684, 0.8428], ["O", "8c", 0.2288, 0.0387, 0.0575], ["F", "8c", 0.0982, 0.7011, 0.1061]], "relaxed_in": "r²SCAN", "starting_structure": "a measured one from the Crystallography Open Database"}, "ground_state": {"method": "r²SCAN", "program": "dft", "energy_above_hull_meV_per_atom": 0, "magnetic_order": "none"}, "notes_on_the_results": {"notes": ["The conduction band comes within 0.02 eV of its bottom at Γ too.", "Electrons, whose edge lies at the zone-boundary point k = (0, 0, 0.5): 50 mₑ along b, 84 along a and 680 along c, with a harmonic mean of 90. Their band comes within 0.02 eV of that edge at Γ, where the gap counts as direct. Their density-of-states mass, with all bands and valleys, is 32.9 mₑ. Two bands meet at the edge, to within 5 meV."], "on_the_method": {"known_error": "We have no test on bands as narrow as its electrons' and holes', whose masses depend strongly on the functional, and whose real carriers often hop as small polarons."}}, "run_times": {"this_property": ["r²SCAN single point with band energies, 8 runs (72 atoms, 12 k-points): from 13 s (bands at 1 k-point) to 3.1 min (bands at 160 k-points) on 16 vCPUs (AMD EPYC), summing to 15 min.", "BoltzTraP2, band interpolation and Boltzmann transport (72 atoms, 32 bands, 170 irreducible k-points): 8 s on 4 vCPUs (AMD EPYC).", "Together these used 4.1 vCPU-hours."]}}